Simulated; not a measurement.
{"formula": "CuAmOS", "space_group": "P4/nmm", "property": "plasma frequency and Fermi velocity", "method": {"name": "r²SCAN", "program": "The DFT code and BoltzTraP2 26.3.1", "known_error": "In our tests on 28 metals, its plasma frequencies missed the measured ones by 13% in the median and were mostly too high, most of all in the magnets Fe and FeSn, at 1.7 and 2.6 times the measured."}, "notes": ["BoltzTraP2 interpolated the bands from 2448 irreducible k-points. The sums over the Fermi surface are at 300 K, without spin–orbit coupling. The plasma frequency is Drude's, unscreened. All electrons are taken to have one mean free path λ, which isn't calculated. Correlations that make electrons heavier are left out.", "In reality an actinide's 5f bands are much changed by spin–orbit coupling and by correlation, which are left out, so these figures are only a rough guide wherever those bands reach the Fermi level.", "These are the figures of the magnetic order that is given, and can change much with that order.", "The remaining notes are on the crystal's structure and ground state.", "Nearly all the compounds of Am from which the hull is built are copies of like elements' compounds, so a missing competing phase is likelier than usual.", "A partly filled 5f shell has several states in r²SCAN, and a calculation can end in one that is up to 0.1 eV per atom above the lowest, with another gap and another ranking of the magnetic orders. In our tests against measurement, r²SCAN bound trivalent americium too weakly, by about 0.8 eV for each Am atom, and tetravalent by 0.4. So it can make americium divalent where it really isn't.", "The ground state's moments on americium are the spins alone, without the orbital moments that spin–orbit coupling brings. In trivalent americium, the usual kind, the orbital moment cancels the spin, so americium may really have no moment.", "r²SCAN puts the filled 5f levels of americium too high and the empty ones too low, which can close a gap, and then makes its magnetic order unreliable.", "r²SCAN can give a metal moments that are too large, or that the real one lacks, and can choose the wrong order."], "caution": "The crystal's structure or ground state is in some doubt; see the notes after the results.", "structure": {"origin_choice": 2, "cell": {"a": 3.868, "c": 8.476}, "sites": [["Cu", "2a", 0.75, 0.25, 0], ["Am", "2c", 0.25, 0.25, 0.3519], ["O", "2b", 0.75, 0.25, 0.5], ["S", "2c", 0.25, 0.25, 0.8349]], "relaxed_in": "r²SCAN", "starting_structure": "a guess, made by putting other elements into another crystal's structure, with its cell estimated from like compounds, by learned potentials and a fit to DFT's volumes"}, "values": {"plasma_frequency_eV": 0.87, "rms_fermi_velocity_1e5_m_per_s": 1.03, "resistivity_times_mean_free_path_1e-16_ohm_m2": 72.1, "lowest_plasma_frequency_eV": 0.65, "highest_plasma_frequency_eV": 0.97, "resistivity_times_mean_free_path_along_best_axis_1e-16_ohm_m2": 60.8, "resistivity_times_mean_free_path_along_worst_axis_1e-16_ohm_m2": 115, "spin_polarisation_of_current_percent": 100}, "ground_state": {"method": "r²SCAN", "program": "dft", "energy_above_hull_meV_per_atom": 2, "magnetic_order": "ferromagnetic"}, "notes_on_the_results": {"notes": ["The plasma frequency is 0.97 eV in the ab plane and 0.65 along c, with a root mean square of 0.87.", "The resistivity times λ is 60.8 × 10⁻¹⁶ Ω m² in the ab plane and 115 along c, with a harmonic mean of 72.1.", "The mean plasma frequency is 0.87 eV for the majority spin and 0.00 eV for the minority spin, which add in squares. In these sums the two spins have 0.44 and 0.00 states per eV and atom. With one relaxation time, the current's spin polarisation is 100%, in favour of the majority spin.", "The remaining notes are on the crystal's structure and ground state.", "Spin–orbit coupling takes the ground state's density of states at the Fermi level from 0.41 to 0.63 per eV per atom. So large a change may come from a sharp peak, and is then unreliable."]}, "run_times": {"this_property": ["r²SCAN single point with band energies, 14 runs (8 atoms, 648 k-points, spin-polarised): from 30 s (bands at 72 k-points) to 73 s (bands at 490 k-points) on 16 vCPUs (Intel Xeon), summing to 11 min.", "BoltzTraP2, band interpolation and Boltzmann transport, 5 runs (8 atoms, 10 bands): from 3 s (72 irreducible k-points) to 41 s (2,448 irreducible k-points) on 4 vCPUs (AMD EPYC), summing to 62 s.", "Together these used 3.1 vCPU-hours."]}}